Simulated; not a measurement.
{"formula": "CrPt6Cu5", "space_group": "Immm", "property": "magnetic ground state among collinear orders", "method": {"name": "r²SCAN", "program": "dft", "known_error": "On metals of V to Ni other than oxides and halides in our tests, it told rightly whether a magnet has a net moment or is an antiferromagnet in 82 of 96, made strong magnets' net moments 14% too large on average, and gave moments to 13 of 22 that have no magnetic order. Its competing phases and elements may have used any of our builds. Put on one zero, their energies agreed within 0.13 meV per atom in nine of ten, but about one magnetic run in fifty ended in another state."}, "notes": ["The moments are spins alone, and a site's is that within a sphere whose radius is about 0.4 of its atom's shortest bond.", "The values with spin–orbit coupling rest on a further run, with no atom moved and the spins started along c. All the others leave it out.", "r²SCAN puts the magnetic metals Cr, Fe and Co too low in energy beside many of their compounds, so one that has been made can seem unstable, most of all where that element is among its competing phases.", "Plain r²SCAN's moments in the antiferromagnetic metals that we tested were about right where the measured ones are large, but 1 to 2 μB too high where those are about 2 μB or less. Plain r²SCAN also gives moments, small or large, to many metals that have no magnetic order."], "caution": "Some of these results are doubtful; see the notes after them.", "values": {"magnetic_order": "antiferromagnetic", "kind_of_order_is_decided_in_this_method": false, "net_moment_μB_per_formula_unit": 0.0, "site_moments_μB": {"Cr": [2.75, -2.75]}, "with_spin_orbit": {"sizes_of_spin_moments_μB": {"Cr": 2.77}}, "without_it_on_the_same_k_points": {"sizes_of_spin_moments_μB": {"Cr": 2.77}}, "list_of_orders": [{"order": "parallel spins", "energy_meV_per_magnetic_atom": 0}, {"order": "spins opposed in half of the Cr–Cr pairs at 3.89 Å, 1/4 at 7.13 Å and half at 7.18 Å", "energy_meV_per_magnetic_atom": 2.2}, {"order": "the ground state's order (spins opposed in none of the Cr–Cr pairs at 3.89 Å, half at 7.13 Å and all at 7.18 Å)", "energy_meV_per_magnetic_atom": 3.0}, {"order": "spins opposed in all of the Cr–Cr pairs at 3.89 Å, half at 7.13 Å and none at 7.18 Å", "energy_meV_per_magnetic_atom": 6.7}]}, "structure": {"cell": {"a": 3.887, "b": 7.179, "c": 11.693}, "sites": [["Cr", "2a", 0, 0, 0], ["Pt", "4h", 0, 0.2525, 0.5], ["Pt", "8l", 0, 0.2487, 0.1665], ["Cu", "2d", 0.5, 0, 0.5], ["Cu", "4i", 0, 0, 0.3336], ["Cu", "4j", 0.5, 0, 0.1687]], "relaxed_in": "r²SCAN", "starting_structure": "a calculated one from the Alexandria database"}, "ground_state": {"method": "r²SCAN", "program": "dft", "energy_above_hull_meV_per_atom": 11}, "notes_on_the_results": {"notes": ["By their coarse meshes of k-points, the list's energies can be several meV off.", "The magnetic order is undecided, since the lowest states are too close to rank with confidence. One of them has a net moment of 2.6 μB per formula unit, and the values are for another. Spins are parallel out to 3.89 Å, and opposed in half of the Cr–Cr pairs at 7.13 Å and in all at 7.18 Å. The spins form alternating (011) layers, 6.1 Å apart.", "This is the lowest state found from seven collinear starts. The list's distances and energies, per Cr, are from rougher runs with fewer k-points, on the structure relaxed from parallel spins. With the full k-points, and relaxed only where that promised a gain, this state lies 1.4 meV per Cr below parallel spins. Relaxing this order promised next to no gain, so its structure is the one to which the parallel start relaxed. The list leaves out further states, from +19.1 up."]}}